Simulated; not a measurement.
{"formula": "Mn2NbGa", "space_group": "P4/mmm", "property": "optical response and colour of a metal", "method": {"name": "r²SCAN", "program": "dft", "known_error": "In our tests on 21 metals, its reflectance near 633 nm missed the measured one by 4 percentage points in the median, but by 19 to 28 in copper, TiN and AuAl₂, and in an earlier test by 38 in VN."}, "notes": ["The spectrum is that of independent particles, without local fields or spin–orbit coupling. The free electrons' damping isn't calculated, but taken as 0.1 eV. The transitions between bands are smeared by 0.1 eV, and their lifetimes, which would smooth peaks and dips, are left out.", "A reflectance is a flat surface's at normal incidence, and the colour is that of its mirror reflection in daylight. They and ε are means over polarisations. The film is free-standing and has that mean ε, and the sunlight is AM1.5G. The sphere is far smaller than the wavelength, and a value for a range is a mean over photon energy. The dip is the lowest clear local minimum from 390 to 750 nm, and its place is only rough.", "These are the figures of the magnetic order that is given, and can change much with that order. The plasma energy and colour can be far off if the moments are false.", "The lowest plasmon is taken as the first energy at which ε₁ rises through zero with an ε₂ under 2, or under 5 if that zero is sharp. The strongest peak of energy loss can lie far higher. Over 8 eV ε₁ often grazes zero, so the plasmon can be many eV wide, and another zero could have counted. Its energy hasn't been tested against measurement.", "The remaining notes are on the crystal's structure and ground state.", "r²SCAN can give a metal moments that are too large, or that the real one lacks, and can choose the wrong order.", "r²SCAN's large moments on Mn made several metals' volumes over 5% too large in our tests."], "caution": "The crystal's structure or ground state is in some doubt; see the notes after the results.", "values": {"unscreened_plasma_energy_of_free_electrons_eV": 4.3, "least_unscreened_plasma_energy_over_polarisations_eV": 3.78, "polarisation_of_plasmon_and_onset": "along c", "lowest_plasmon_eV": 18.64, "interband_onset_eV": null, "reflectance_percent": {"450 nm": 50, "550 nm": 47, "633 nm": 50, "650 nm": 50}, "permittivity_at_633_nm": {"ε1": 6.2, "ε2": 20}, "dip_in_reflectance": {"wavelength_nm": 530, "reflectance_percent": 47}, "interband_ε2": {"0.5 eV": 44, "0.75 eV": 34, "1 eV": 27, "1.25 eV": 21, "1.5 eV": 17, "2 eV": 19, "3 eV": 21, "5 eV": 11}, "colour_CIELAB": {"L*": 75, "a*": 3, "b*": -2, "C*": 4}, "sunlight_absorbed_by_an_opaque_piece_percent": 46, "daylight_through_a_10_nm_film_percent": 24, "width_of_hyperbolic_range_eV": 0.0, "absorption_of_a_small_sphere_in_water_um2_per_um3": {"400 to 700 nm": 11, "700 to 1350 nm": 6.0}, "mean_interband_ε2_from_800_to_2500_nm": 27}, "structure": {"cell": {"a": 4.224, "c": 3.324}, "sites": [["Mn", "2e", 0, 0.5, 0.5], ["Nb", "1a", 0, 0, 0], ["Ga", "1c", 0.5, 0.5, 0]], "relaxed_in": "r²SCAN", "starting_structure": "a calculated one from the Alexandria database"}, "ground_state": {"method": "r²SCAN", "program": "dft", "energy_above_hull_meV_per_atom": 111, "magnetic_order": "ferrimagnetic"}, "notes_on_the_results": {"notes": ["The free electrons' plasma energy is 4.30 eV (3.8 across c and 5.2 along c). The plasmon is given for light polarised along c, where the crystal conducts best. That polarisation's ε₁ first rises through zero at 1.37 eV, but with an ε₂ of 20 that is too damped to count as a plasmon. The lowest zero that is sharp, or has little loss, is the plasmon at 18.64 eV.", "For light polarised along c, the ε₂ of the transitions between bands is already over 1 at 0.3 eV, the lowest energy that is looked at, so no onset is given. A clear window, in which it stays under 1 just above the plasmon, is looked for only where the plasmon lies under 5 eV.", "At 633 nm, depending on the polarisation, it reflects 49% across c and 53% along c, a contrast of 4 points.", "The absorption of a small sphere of it in water has no strong, clear peak between 0.5 and 5 eV, but rises to 48 μm² per μm³ by 5 eV. The sphere's plasmon needs ε₁ near −3.5 and a small ε₂.", "From 3.21 eV to 3.76 eV, ε₁ is negative for one polarisation and positive for another, and that is the widest of several such stretches. But to count as hyperbolic it has to be larger in size than ε₂ in both, and no such range is 0.05 eV wide. Within that stretch it comes nearest at 3.67 eV, where ε is −1.5 + 18i across c and 1.5 + 19i along c.", "The remaining notes are on the crystal's structure and ground state.", "Another structure of this formula, one from the Materials Project in space group Fm-3m, lies 60 meV per atom below the crystal."]}, "run_times": {"this_property": ["r²SCAN single point with independent-particle optics (4 atoms, 3,872 k-points, 1,936-point k-mesh for the optics, 66 bands, k·p interpolation between the k-points, spin-polarised): 65 s on 4 vCPUs (AMD EPYC)."]}}